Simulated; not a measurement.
{"formula": "Cd2ScNbO6", "space_group": "P2_1/c", "property": "refractive index and optical absorption", "method": {"name": "r²SCAN by independent particles, moved to HSE06's gap, without excitons, local fields, phonons or spin–orbit coupling", "program": "dft", "known_error": "In our tests on 54 crystals with direct gaps over 1.2 eV, it missed the refractive index measured below the gap by 3% on average, while Abbe numbers were about a quarter too high, and absorption near the edge was often only half the measured."}, "notes": ["The onsets share the error of HSE06's gap. In our tests on 35 oxides of early transition metals to which it gave over 4 eV, HSE06's gap was always wider than the measured one, mostly an edge of absorption, by 1.0 eV on average.", "The remaining notes are on the crystal's structure and ground state.", "In a wide-gap oxide of Ti, V, Nb, Ta, Mo or W, the gap in r²SCAN is typically 0 to 15% below the measured edge of absorption, by our tests."], "values": {"refractive_index_at_long_wavelengths": 2.2, "electronic_permittivity": 4.86, "refractive_index_at_589_nm": 2.28, "refractive_index_at_589_nm_by_polarisation": {"at 54° from c": 2.25, "along b": 2.28, "at 19° from a": 2.29}, "birefringence_at_long_wavelengths": 0.034, "birefringence_at_589_nm": 0.038, "abbe_number": 23, "onset_of_direct_absorption_at_1_per_μm_eV": 4.57, "onset_above_band_gap_eV": 0.31, "onset_of_direct_absorption_at_10_per_μm_eV": 4.77, "direct_absorption_at_589_nm_per_μm": 0, "efficiency_of_an_ideal_solar_cell_0.5_μm_thick_by_direct_absorption_percent": 0.0}, "structure": {"cell": {"a": 5.434, "b": 5.593, "c": 9.554, "beta": 124.52}, "sites": [["Cd", "4e", 0.2605, 0.0459, 0.7501], ["Sc", "2a", 0, 0, 0], ["Nb", "2d", 0.5, 0, 0.5], ["O", "4e", 0.1515, 0.044, 0.2572], ["O", "4e", 0.2541, 0.6893, 0.0536], ["O", "4e", 0.3746, 0.2031, 0.0588]], "relaxed_in": "r²SCAN", "starting_structure": "a calculated one from the Alexandria database"}, "ground_state": {"method": "r²SCAN", "program": "dft", "energy_above_hull_meV_per_atom": 5, "magnetic_order": "none"}, "notes_on_the_results": {"notes": ["Every transition is moved up by 0.96 eV, which makes the least direct gap 4.26 eV, as in HSE06. That is also its band gap.", "The transition across r²SCAN's least direct gap, at Γ, is forbidden or nearly so: its Kane energy 2|p|²/m is under 0.01 eV. The first transition at that point whose mean Kane energy is 1 eV or more lies 0.31 eV higher.", "Direct absorption that is under 1 per μm, but can still matter in a thick piece, begins at the least direct gap of 4.26 eV.", "The polarisations' onsets lie close together: their spread, from where one reaches 1 per μm to where all do, is 0.05 eV.", "Up to 11 eV, the mean ε₂, smoothed by 0.1 eV, has peaks of 7.4 at 5.3 eV and 5.9 at 7.3 eV."]}, "run_times": {"this_property": ["HSE06 single point with band energies (20 atoms, 24 k-points, bands at 5 k-points): 27 s on 16 vCPUs (Intel Xeon).", "r²SCAN single point with independent-particle optics (20 atoms, 72 k-points, 36-point k-mesh for the optics, 175 bands, k·p interpolation between the k-points): 1.9 min on 4 vCPUs (Intel Xeon).", "r²SCAN single point with independent-particle optics (20 atoms, 72 k-points, 1 k-point for the optics, 51 empty bands): 20 s on 4 vCPUs (AMD EPYC).", "Together these used 16 vCPU-minutes."]}}